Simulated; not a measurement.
{"material": "AlN with Gd on 8.33% of the cation sites, as a (0001) film at +1% biaxial strain", "series": ["AlN with 4 X on cation sites, in a cell of 48 formula units, as a film at +1% strain: the element X changes", "AlN with 4 Gd on cation sites, in a cell of 48 formula units, as a film: the strain changes", "AlN with n Gd on cation sites, in a cell of 48 formula units, as a film at +1% strain: the number n changes"], "method": "Plane-wave PAW DFT in our DFT code, with static nuclei, in a neutral periodic cell of 48 formula units, Al44Gd4N48. Structures were searched with the learned potential PET-MAD, which also proposed the steps, and relaxed on r²SCAN+rVV10's forces at the k-point (¼, ¼, ¼). Values in r²SCAN, PBEsol and LDA are each relaxed again in that functional, on its own lattice, and HSE06's are single points on the r²SCAN+rVV10 structures. Energies, gaps and charges are taken on four k-points that include Γ, after a search for lower electronic states, which also tries spin in the main method, and in the others if the gap is narrow. A gap is between the last filled and the first empty level there, a defect's included. The smooth cutoff is centred at 570 eV, or 510 eV in HSE06. The film is a bulk cell with no surfaces, whose plane is held at this strain from the same composition's stress-free wurtzite phase (positive is tensile). Its height is free. The cations are in one fixed quasi-random arrangement. The 4f shell of Gd is held in the core. Coordinations are Hoppe's effective ones, with their weighted bond lengths. The dopants' and vacancies' sites aren't searched again in the reversed state, so it can differ in energy. Uniform reversal is a climbing elastic band on which the columns of atoms along c are held in step. The atoms are otherwise free. A barrier is its top over the starting state. That top wasn't tested for a second unstable direction, so a lower way may lie beside it. The polarisation is half the charge that a reversal moves along c, by Berry phases. Those phases, and the images' and the reversed state's energies, are at (¼, ¼, ¼). The steepest slope is the field along c at which the band's own path would run downhill throughout. Nothing is relaxed in a field, so it only estimates the intrinsic coercive field. Real films switch by nuclei and moving walls, at lower fields. The free path holds no atoms, and its barrier depends on the cell's size. It was searched with PET-MAD, on which its way between the saddles rests. The other methods have only the saddle that is highest in the main one.", "known_errors": ["The checks against measurements give mean differences, for r²SCAN+rVV10 unless another method is named. Our marks were set beforehand. A value's is in brackets, and changes between compositions or stresses have to be within 50% of their size, with 80% going the right way.", "The polarisation, against the remanent one of AlScN, AlBN, AlYN, AlGdN, GaScN and ZnMgO films: 7% off on 15 values (mark 10%); the changes are 37% off; 6 of 6 go the right way. This met our marks.", "The steepest slope of a uniform reversal's energy against its polarisation, in stress-free cells, against alloy films' coercive fields: 4.0 times as large on 9 values (mark 50%). This missed our marks. In clamped AlScN it's 6 times. Films switch by nuclei and moving walls.", "That slope's relative changes, against those of coercive fields: the changes are 39% off; 12 of 14 go the right way. This met our marks.", "Barriers have no measured values. Other dopants weren't checked, nor the effects of vacancies.", "VASP's r²SCAN+rVV10 differs by 1% on 6 barriers (of 228 meV per formula unit on average).", "In undoped crystals, on 24 barriers (of 409 meV per formula unit on average), the differences from the RPA are 3% for r²SCAN+rVV10, 4% for r²SCAN, 8% for PBEsol, 4% for LDA and 2% for HSE06.", "The free path is searched twice, the second time harder, and the lower sound one is kept. ", "Our DFT code warns that the Berry phases' mesh is coarse, but 2×2×4 k-points changed 7 polarisations by 0.2% at most.", "Another quasi-random arrangement of the dopants changed 12 uniform barriers by 4% on average, and 19 meV per formula unit at most."], "starting_state": {"r²SCAN+rVV10": {"a_A": 3.2, "c_A": 5.0, "c_over_a": 1.562, "mean_u": 0.3871, "least_and_most_buckling_of_a_column_A": [0.38, 0.63], "volume_per_cation_site_A3": 22.18, "by_element": {"Al": {"coordination": 4.0, "bond_A": 1.909, "bader_charge_e": 2.49}, "Gd": {"coordination": 4.1, "bond_A": 2.232, "bader_charge_e": 1.88}, "N": {"coordination": 3.8, "bond_A": 1.916, "bader_charge_e": -2.44}}, "mean_stress_in_the_plane_GPa": 4.0}, "gap_eV": {"r²SCAN+rVV10": 4.0, "HSE06": 4.75}}, "uniform_reversal": {"by the layered hexagonal structure": {"motion": "Each buckled layer flattens, and buckles the other way.", "barrier_meV_per_formula_unit": {"r²SCAN+rVV10": 354.1, "r²SCAN": 359.4, "PBEsol": 314.0, "LDA": 320.1, "HSE06": 351.1}, "polarisation_uC_per_cm2": {"r²SCAN+rVV10": 122.4, "r²SCAN": 122.3, "PBEsol": 121.1, "LDA": 122.9}, "steepest_slope_as_a_field_there_and_back_MV_per_cm": {"r²SCAN+rVV10": [31.7, 31.5], "r²SCAN": [31.7, 31.6], "PBEsol": [28.7, 28.5], "LDA": [29.9, 29.8]}, "reversed_state's_energy_meV_per_formula_unit": {"r²SCAN+rVV10": 0.7, "r²SCAN": 0.7, "PBEsol": 0.6, "LDA": 0.6}, "r²SCAN+rVV10": {"anions'_mean_travel_against_the_cations_A": 1.129, "effective_charge_of_an_anion_over_that_travel_e": -3.0, "images": {"charge_switched_uC_per_cm2": [0.0, 7.8, 19.5, 36.3, 60.5, 90.3, 122.4, 154.3, 184.2, 208.4, 225.6, 237.2, 244.8], "energy_meV_per_formula_unit": [0.0, 17.9, 66.2, 139.4, 234.4, 320.2, 354.1, 320.5, 235.0, 140.3, 66.4, 18.3, 0.7], "largest_force_left_eV_per_A": 0.07}}, "top": {"r²SCAN+rVV10": {"a_A": 3.2, "c_A": 4.498, "c_over_a": 1.406, "mean_u": 0.4999, "least_and_most_buckling_of_a_column_A": [-0.01, 0.01], "volume_per_cation_site_A3": 19.95, "by_element": {"Al": {"coordination": 3.6, "bond_A": 1.853, "bader_charge_e": 2.52}, "Gd": {"coordination": 4.5, "bond_A": 2.185, "bader_charge_e": 1.83}, "N": {"coordination": 3.4, "bond_A": 1.857, "bader_charge_e": -2.46}}, "mean_stress_in_the_plane_GPa": -23.2}, "gap_eV": {"r²SCAN+rVV10": 2.87, "HSE06": 3.59}}}}, "lowest_free_path_found": {"search": "PET-MAD relaxed 10 paths, towards 1 reversed state. The one that was kept, by its r²SCAN+rVV10 top, began as the route by the layered hexagonal structure, taken by single columns. It has 21 high summits in PET-MAD, of which r²SCAN+rVV10 refined 3.", "barrier_meV_per_formula_unit": {"r²SCAN+rVV10": 68.5, "r²SCAN": 65.3, "PBEsol": 67.2, "LDA": 70.0, "HSE06": 65.1}, "r²SCAN+rVV10": {"barrier_eV_per_cell": 3.29, "barrier_over_the_lowest_uniform_one": 0.19, "columns_at_the_top": {"under a fifth of the way": 16, "on their way": 1, "over four fifths of the way": 7}}, "top": {"r²SCAN+rVV10": {"a_A": 3.2, "c_A": 5.061, "c_over_a": 1.582, "mean_u": 0.4589, "least_and_most_buckling_of_a_column_A": [-0.65, 0.65], "volume_per_cation_site_A3": 22.45, "by_element": {"Al": {"coordination": 3.9, "bond_A": 1.901, "bader_charge_e": 2.49}, "Gd": {"coordination": 4.2, "bond_A": 2.246, "bader_charge_e": 1.9}, "N": {"coordination": 3.7, "bond_A": 1.907, "bader_charge_e": -2.44}}, "mean_stress_in_the_plane_GPa": 2.6}, "gap_eV": {"r²SCAN+rVV10": 3.72, "HSE06": 4.43}}}, "changes": {"from": "AlN with Gd on 8.33% of the cation sites, as a (0001) film at 0% biaxial strain", "the barrier to uniform reversal by the layered hexagonal structure, in meV per formula unit": {"r²SCAN+rVV10": -70.6, "r²SCAN": -68.8, "PBEsol": -69.6, "LDA": -72.8, "HSE06": -69.4, "methods_agree_on_the_sign": "yes"}, "the barrier on the lowest free path found, in meV per formula unit": {"r²SCAN+rVV10": -3.2, "r²SCAN": -3.1, "PBEsol": -3.4, "LDA": -3.4, "HSE06": -3.2, "methods_agree_on_the_sign": "yes"}, "the polarisation that reverses by the layered hexagonal structure, in μC/cm²": {"r²SCAN+rVV10": -4.9, "r²SCAN": -4.8, "PBEsol": -5.1, "LDA": -5.3, "methods_agree_on_the_sign": "yes"}}, "r²SCAN+rVV10_structure_at_the_top_by_the_layered_hexagonal_structure": {"cell_A": [[9.601, 0.0, 0.0], [0.0, 11.086, 0.0], [0.0, 0.0, 8.996]], "fractional_positions": {"Al": "0.9985 0.0028 0.9726; 0.1642 0.2511 0.9728; 0.0026 0.1678 0.2167; 0.1614 0.4175 0.2074; 0.9920 0.0028 0.4713; 0.1600 0.2517 0.4699; 0.0003 0.1682 0.7265; 0.1587 0.4162 0.7342; 0.9970 0.5001 0.9698; 0.1613 0.7506 0.9701; 0.0036 0.6655 0.2171; 0.1605 0.9145 0.2094; 0.9907 0.4994 0.4740; 0.1565 0.7513 0.4745; 0.0002 0.6637 0.7278; 0.1587 0.9164 0.7342; 0.3300 0.9992 0.9722; 0.5026 0.2433 0.9840; 0.3285 0.1691 0.2069; 0.5022 0.4095 0.2138; 0.5077 0.2442 0.4563; 0.3287 0.1627 0.7369; 0.3305 0.5022 0.9741; 0.4997 0.7529 0.9594; 0.3277 0.6730 0.2046; 0.4989 0.9231 0.2076; 0.5044 0.7536 0.4884; 0.3267 0.6759 0.7382; 0.5035 0.9200 0.7363; 0.6709 0.9991 0.9707; 0.8344 0.2479 0.9741; 0.6714 0.1629 0.2162; 0.8386 0.4094 0.2153; 0.6760 0.9995 0.4733; 0.8346 0.2483 0.4686; 0.6729 0.1584 0.7262; 0.8393 0.4127 0.7280; 0.6719 0.4977 0.9718; 0.8372 0.7524 0.9618; 0.8389 0.9220 0.2182; 0.6780 0.4971 0.4717; 0.8389 0.7531 0.4854; 0.6719 0.6700 0.7262; 0.8379 0.9184 0.7267", "Gd": "0.3311 0.9984 0.4715; 0.5012 0.4082 0.7225; 0.3291 0.5052 0.4669; 0.6670 0.6707 0.2237", "N": "0.0010 0.0056 0.2144; 0.1647 0.2523 0.2120; 0.9999 0.1652 0.4742; 0.1403 0.4092 0.4670; 0.9995 0.0041 0.7295; 0.1669 0.2512 0.7307; 0.9997 0.1680 0.9690; 0.1637 0.4172 0.9759; 0.9966 0.5016 0.2144; 0.1634 0.7491 0.2119; 0.9987 0.6615 0.4784; 0.1372 0.9081 0.4688; 0.9981 0.4988 0.7293; 0.1599 0.7536 0.7326; 0.9977 0.6649 0.9665; 0.1624 0.9168 0.9753; 0.3289 0.0024 0.2068; 0.5005 0.2418 0.2127; 0.3319 0.1929 0.4693; 0.5248 0.4060 0.4550; 0.3276 0.9957 0.7372; 0.5022 0.2178 0.7259; 0.3307 0.1673 0.9741; 0.4994 0.4134 0.9813; 0.3332 0.5028 0.2056; 0.4769 0.7650 0.2150; 0.3310 0.6979 0.4767; 0.5265 0.9106 0.4777; 0.3102 0.5126 0.7357; 0.5004 0.7512 0.7326; 0.3317 0.6706 0.9675; 0.5010 0.9203 0.9658; 0.6690 0.9971 0.2131; 0.8371 0.2456 0.2219; 0.6717 0.1620 0.4643; 0.8349 0.4121 0.4718; 0.6728 0.9962 0.7311; 0.8323 0.2479 0.7209; 0.6710 0.1648 0.9779; 0.8363 0.4116 0.9714; 0.6713 0.4788 0.2104; 0.8588 0.7635 0.2256; 0.6689 0.6641 0.4882; 0.8348 0.9174 0.4756; 0.6896 0.5082 0.7317; 0.8383 0.7536 0.7212; 0.6690 0.6687 0.9608; 0.8360 0.9165 0.9695"}}, "run_times": ["one route's r²SCAN+rVV10 relaxations and elastic bands in our DFT code, with starts and steps from PET-MAD (96 atoms): 767 s on 8 vCPUs (AMD EPYC).", "a search for paths with PET-MAD, and its r²SCAN+rVV10 saddles in our DFT code, 2 runs (96 atoms): 2,836 to 4,256 s each on 16 vCPUs (Intel Xeon).", "r²SCAN+rVV10 single points in our DFT code, with a search for lower electronic states and Bader charges (96 atoms): 818 s on 8 vCPUs (Intel Xeon).", "the phases, bands and saddle relaxed again in r²SCAN, in our DFT code, with steps from PET-MAD (96 atoms): 680 s on 8 vCPUs (Intel Xeon).", "r²SCAN single points in our DFT code, with a search for lower electronic states (96 atoms): 240 s on 8 vCPUs (AMD EPYC).", "the phases, bands and saddle relaxed again in PBEsol, in our DFT code, with steps from PET-MAD (96 atoms): 286 s on 8 vCPUs (AMD EPYC).", "PBEsol single points in our DFT code, with a search for lower electronic states (96 atoms): 86 s on 8 vCPUs (AMD EPYC).", "the phases, bands and saddle relaxed again in LDA, in our DFT code, with steps from PET-MAD (96 atoms): 288 s on 8 vCPUs (AMD EPYC).", "LDA single points in our DFT code, with a search for lower electronic states (96 atoms): 175 s on 8 vCPUs (AMD EPYC).", "HSE06 single points in our DFT code, with a search for lower electronic states (96 atoms): 2,004 s on 16 vCPUs (Intel Xeon).", "r²SCAN+rVV10 single points in our DFT code, with a search for lower electronic states and Berry phases (96 atoms): 247 s on 8 vCPUs (AMD EPYC).", "r²SCAN single points in our DFT code, with a search for lower electronic states and Berry phases (96 atoms): 383 s on 8 vCPUs (Intel Xeon).", "PBEsol single points in our DFT code, with a search for lower electronic states and Berry phases (96 atoms): 377 s on 8 vCPUs (AMD EPYC).", "LDA single points in our DFT code, with a search for lower electronic states and Berry phases (96 atoms): 212 s on 8 vCPUs (Intel Xeon)."]}